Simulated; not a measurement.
{"subject": "Diffusion of P as an interstitial, or on a site beside an interstitial Ge atom, at charge +1, along the Σ5 (310)[001] symmetric tilt boundary of Ge (diamond)", "series": ["Interstitials diffusing along the Σ5 (310)[001] symmetric tilt boundary of Ge (diamond), in which the moving element or its charge changes", "Diffusion of P as an interstitial, or on a site beside an interstitial Ge atom, at charge +1, along grain boundaries of Ge (diamond), in which the boundary changes"], "method": "Plane-wave PAW r²SCAN, at a cutoff of 360 eV, with no spin–orbit coupling, zero-point energy, tunnelling or entropy. The periodic cell has 136 sites and one defect, 10.6 Å from its images. Its size is fixed, as are the atoms at its second boundary, 15.4 Å away. The perfect crystal's cell has 216 sites, and meshes that are about as dense. A learned potential proposed the defect's forms and the hops between them, some of several atoms at once, within about 4.5 Å of the boundary. An optimiser of ours then relaxed on r²SCAN's forces the forms that might be lowest, and the forms and saddles of the lowest routes, aiming at 0.03 eV/Å, on 6 k-points and with a Gaussian smearing of 0.01 eV. Those runs had no spin. For some lesser hop it found only a path that stays under the route's top, and no saddle. Hops in which atoms pass from site to site in a ring round the cell were left out. Each relaxed hop was traced from end to end, in steps that move no atom by more than about 0.7 Å, so a short one may have no points but its ends and its top. No frequencies were calculated. Each energy is a single point on 6 k-points, with a search for lower electronic states, extrapolated from a smearing of 0.01 eV. In the hybrids that search is the program's lighter one. The other methods are such single points on r²SCAN's deciding structures, on 6 k-points, scaled to their own volume of Ge: HSE06 (300 eV, lengths × 1.0015), DD-PBE0 (300 eV, lengths × 1.0113) and PBEsol (300 eV, lengths × 0.9995). Lengths, charges and moments are r²SCAN's. DD-PBE0 is a dielectric-dependent hybrid, whose share of exact exchange, 0.057, is one over r²SCAN's electronic permittivity of the host. The cell's charge is fixed, on a uniform background, with no correction for its images. Levels are means over the k-points, counted from the perfect crystal's valence edge. One with little share near the defect is the host's. The cell's charge bends the bands, and so shifts them by tenths of an eV or more. A route is a chain of hops that carries P on without end, at least partly along the named direction, and its migration barrier is its highest point over that defect's lowest form. A guest and its vacancy or extra atom travel together, within about half the cell's width, so routes on which they part are left out. Each migration barrier counts from the lowest state in its own cell, so where the boundary binds the mover it can have a higher one than the crystal and still carry more.", "known_errors": "In random cases with a gap, a second search, twice as hard and on another potential, changed the easiest direction's value by 0.14 eV on average (10% of the mean value), and by over 0.1 eV in 2 of 12, and the other direction's by 0.05 eV on average (3% of the mean value), and by over 0.1 eV in 1 of 10. In tests, mostly of metals' grain boundaries, a new search in a cell of about twice the area changed the easiest direction's value by 0.15 eV on average (8% of the mean value), and by over 0.1 eV in 7 of 12, and the other direction's by 0.13 eV on average (6% of the mean value), and by over 0.1 eV in 3 of 11. One ordered boundary or interface at 0 K isn't a real one, which is more disordered and has many routes.", "lab_check": "Too few measurements could be compared to pass or fail our migration barriers in semiconductors. The mean error of r²SCAN was 1.39 eV for 5 activation energies of guests in polycrystalline Si, two of them of one guest (51% of their size, with 4 of ours too low). A dopant's measured one includes the cost of forming the defect that carries it, which a migration barrier doesn't. Counted instead from the dopant on its site, as we did only afterwards, As's two values are 30 and 33% too low.", "clean_boundary": {"method": "r²SCAN", "crystal": "diamond", "sigma": 5, "disorientation_deg": 36.87, "energy_J_m2": 0.327, "excess_volume_A": 0.15, "work_of_separation_J_m2": 2.01, "roomiest_hole_radius_A": 2.63, "roomiest_hole_radius_in_the_bulk_A": 2.46, "repeat_in_coincidence_cells": 1, "found_by": "A search of 1,085 trials on interatomic potentials, ranked by the learned PET-MAD, varied the grains' slide, the boundary's number of atoms and its repeat, at the crystal's composition. r²SCAN relaxed the lowest candidates, and this is the lowest of those that ended soundly, or the simplest that ties with it."}, "gap_of_the_perfect_crystal_eV": {"r²SCAN": 0.35, "HSE06": 0.7, "DD-PBE0": 0.0, "PBEsol": 0.0}, "in_the_perfect_crystal": [{"defect": "P as an interstitial, or on a site beside an interstitial Ge atom", "searched": {"PET-MAD": {"starts": 124, "forms": 23, "paths": 361}, "r²SCAN": {"forms": 13, "paths": 7}}, "forms": [{"form": "A", "P": {"neighbours_A": {"Ge": [2.21, 2.34, 2.34]}, "next_atom_beyond_those_A": 2.98, "Voronoi_volume_A3": 20.3, "from_the_nearest_Ge_site_A": 1.51, "Bader_charge_e": -0.67}, "host_atoms_well_off_their_sites": 1, "levels": {"r²SCAN": {"highest_filled": {"eV": -0.22, "share_near_the_defect": 0.02}, "lowest_empty": {"eV": 0.36, "share_near_the_defect": 0.48}}, "HSE06": {"highest_filled": {"eV": -0.22, "share_near_the_defect": 0.02}, "lowest_empty": {"eV": 0.66, "share_near_the_defect": 0.47}}}, "over_the_lowest_form_eV": {"r²SCAN": 0.0}}], "main_hops": [{"hop": 1, "between_forms": ["A", "A"], "atoms_that_move_A": [["P", 3.62], ["Ge", 0.86]], "P_at_the_top": {"neighbours_A": {"Ge": [2.29, 2.31, 2.46]}, "next_atom_beyond_those_A": 2.8, "Voronoi_volume_A3": 21.7, "Bader_charge_e": -0.64}, "levels": {"r²SCAN": {"highest_filled": {"eV": -0.22, "share_near_the_defect": 0.05}, "lowest_empty": {"eV": 0.14, "share_near_the_defect": 0.51}}, "HSE06": {"highest_filled": {"eV": -0.21, "share_near_the_defect": 0.05}, "lowest_empty": {"eV": 0.43, "share_near_the_defect": 0.51}}}, "top_over_its_two_ends_eV": {"r²SCAN": [0.38, 0.38]}, "top_over_the_lowest_form_eV": {"r²SCAN": 0.38}}], "lowest_route_in_any_direction": {"hops_in_a_repeat": 6, "repeat_A": 12.03, "highest_hop": 1, "migration_barrier_eV": {"r²SCAN": 0.38, "HSE06": 0.38, "DD-PBE0": 0.3, "PBEsol": 0.23}}}], "at_the_boundary": [{"defect": "P as an interstitial, or on a site beside an interstitial Ge atom", "searched": {"PET-MAD": {"starts": 203, "forms": 114, "paths": 158}, "r²SCAN": {"forms": 31, "paths": 16, "further_tops_looked_at": 45}}, "forms": [{"form": "A", "P": {"height_A": 0.11, "neighbours_A": {"Ge": [2.29, 2.34, 2.34]}, "next_atom_beyond_those_A": 3.19, "Voronoi_volume_A3": 23.0, "from_the_nearest_Ge_site_A": 1.4, "Bader_charge_e": -0.68}, "host_atoms_well_off_their_sites": 1, "levels": {"r²SCAN": {"highest_filled": {"eV": -0.5, "share_near_the_defect": 0.07}, "lowest_empty": {"eV": 0.17, "share_near_the_defect": 0.26}}, "HSE06": {"highest_filled": {"eV": -0.49, "share_near_the_defect": 0.07}, "lowest_empty": {"eV": 0.43, "share_near_the_defect": 0.27}}}, "over_the_lowest_form_eV": {"r²SCAN": 0.0}}, {"form": "B", "P": {"height_A": 1.3, "neighbours_A": {"Ge": [2.24, 2.37, 2.38]}, "next_atom_beyond_those_A": 3.18, "Voronoi_volume_A3": 22.3, "from_the_nearest_Ge_site_A": 1.63, "Bader_charge_e": -0.61}, "levels": {"r²SCAN": {"highest_filled": {"eV": -0.53, "share_near_the_defect": 0.01}, "lowest_empty": {"eV": 0.31, "share_near_the_defect": 0.4}}, "HSE06": {"highest_filled": {"eV": -0.52, "share_near_the_defect": 0.01}, "lowest_empty": {"eV": 0.58, "share_near_the_defect": 0.41}}}, "over_the_lowest_form_eV": {"r²SCAN": 0.05}}, {"form": "C", "P": {"height_A": 0.08, "neighbours_A": {"Ge": [2.21, 2.31, 2.4]}, "next_atom_beyond_those_A": 3.18, "Voronoi_volume_A3": 22.1, "from_the_nearest_Ge_site_A": 1.5, "Bader_charge_e": -0.61}, "host_atoms_well_off_their_sites": 1, "levels": {"r²SCAN": {"highest_filled": {"eV": -0.54, "share_near_the_defect": 0.07}, "lowest_empty": {"eV": 0.27, "share_near_the_defect": 0.42}}}, "over_the_lowest_form_eV": {"r²SCAN": 0.38}}, {"form": "D", "P": {"height_A": 0.67, "neighbours_A": {"Ge": [2.2, 2.36, 2.4]}, "next_atom_beyond_those_A": 3.3, "Voronoi_volume_A3": 22.1, "from_the_nearest_Ge_site_A": 1.48, "Bader_charge_e": -0.61}, "host_atoms_well_off_their_sites": 1, "levels": {"r²SCAN": {"highest_filled": {"eV": -0.53, "share_near_the_defect": 0.03}, "lowest_empty": {"eV": 0.24, "share_near_the_defect": 0.42}}}, "over_the_lowest_form_eV": {"r²SCAN": 0.39}}], "main_hops": [{"hop": 1, "between_forms": ["A", "one that isn't listed"], "atoms_that_move_A": [["P", 1.53], ["Ge", 0.96], ["Ge", 0.83]], "P_at_the_top": {"height_A": 0.72, "neighbours_A": {"Ge": [2.32, 2.35, 2.53, 2.62]}, "next_atom_beyond_those_A": 3.08, "Voronoi_volume_A3": 22.6, "Bader_charge_e": -0.63}, "levels": {"r²SCAN": {"highest_filled": {"eV": -0.47, "share_near_the_defect": 0.27}, "lowest_empty": {"eV": 0.03, "share_near_the_defect": 0.59}}}, "top_over_the_lowest_form_eV": {"r²SCAN": 0.77}}, {"hop": 2, "between_forms": ["D", "B"], "atoms_that_move_A": [["P", 1.96], ["Ge", 0.98]], "P_at_the_top": {"height_A": 0.89, "neighbours_A": {"Ge": [2.26, 2.29, 2.59, 2.82, 2.96]}, "next_atom_beyond_those_A": 3.38, "Voronoi_volume_A3": 21.8, "Bader_charge_e": -0.53}, "levels": {"r²SCAN": {"highest_filled": {"eV": -0.51, "share_near_the_defect": 0.08}, "lowest_empty": {"eV": 0.2, "share_near_the_defect": 0.46}}, "HSE06": {"highest_filled": {"eV": -0.51, "share_near_the_defect": 0.07}, "lowest_empty": {"eV": 0.46, "share_near_the_defect": 0.47}}}, "top_over_its_two_ends_eV": {"r²SCAN": [0.46, 0.8]}, "top_over_the_lowest_form_eV": {"r²SCAN": 0.85}}, {"hop": 3, "between_forms": ["C", "B"], "atoms_that_move_A": [["P", 2.07]], "P_at_the_top": {"height_A": 0.22, "neighbours_A": {"Ge": [2.35, 2.45, 2.58, 2.61, 2.69]}, "next_atom_beyond_those_A": 3.21, "Voronoi_volume_A3": 20.7, "Bader_charge_e": -0.48}, "levels": {"r²SCAN": {"highest_filled": {"eV": -0.46, "share_near_the_defect": 0.28}, "lowest_empty": {"eV": 0.44, "share_near_the_defect": 0.38}}, "HSE06": {"highest_filled": {"eV": -0.47, "share_near_the_defect": 0.25}, "lowest_empty": {"eV": 0.72, "share_near_the_defect": 0.38}}}, "top_over_its_two_ends_eV": {"r²SCAN": [0.55, 0.89]}, "top_over_the_lowest_form_eV": {"r²SCAN": 0.94}}], "lowest_route_along_[001]": {"hops_in_a_repeat": 4, "repeat_A": {"[001]": 5.68, "[1-30]": 0.0}, "highest_hop": 3, "migration_barrier_eV": {"r²SCAN": 0.94, "HSE06": 0.92, "DD-PBE0": 0.8, "PBEsol": 0.65}}, "lowest_route_along_[1-30]": {"hops_in_a_repeat": 12, "repeat_A": {"[001]": 0.0, "[1-30]": 8.98}, "highest_hop": 2, "migration_barrier_eV": {"r²SCAN": 0.85, "HSE06": 0.84, "DD-PBE0": 0.73, "PBEsol": 0.69}}}], "result": {"in the perfect crystal": {"migration_barrier_eV": {"r²SCAN": 0.38, "HSE06": 0.38, "DD-PBE0": 0.3, "PBEsol": 0.23}}, "along [001]": {"migration_barrier_eV": {"r²SCAN": 0.94, "HSE06": 0.92, "DD-PBE0": 0.8, "PBEsol": 0.65}}, "along [1-30]": {"migration_barrier_eV": {"r²SCAN": 0.85, "HSE06": 0.84, "DD-PBE0": 0.73, "PBEsol": 0.69}}, "easiest_direction_less_the_perfect_crystal_eV": {"r²SCAN": 0.47, "HSE06": 0.46, "DD-PBE0": 0.43, "PBEsol": 0.42}, "agreement": "The methods agree on the sign. In r²SCAN, HSE06, DD-PBE0 and PBEsol the migration barrier is higher along the boundary. They span 0.05 eV, or 11% of the largest. A charged cell gives no segregation energy, so this doesn't say whether the boundary carries more or less than the crystal. A barrier can be higher only because the defect is bound.", "log10_rates": {"about": "The common logarithm of (kT/h) exp(−E/kT), per second, with that migration barrier as E. The prefactor is assumed, and entropies and correlation are left out, so it may be off by a few powers of ten. It's for a defect that is already there.", "at_400_C": {"easiest direction": {"r²SCAN": 6.8, "HSE06": 6.9, "DD-PBE0": 7.7, "PBEsol": 8.3, "spread": 1.5}, "perfect crystal": {"r²SCAN": 10.3, "HSE06": 10.3, "DD-PBE0": 10.9, "PBEsol": 11.4, "spread": 1.1}}, "at_800_C": {"easiest direction": {"r²SCAN": 9.4, "HSE06": 9.4, "DD-PBE0": 9.9, "PBEsol": 10.3, "spread": 0.9}, "perfect crystal": {"r²SCAN": 11.6, "HSE06": 11.6, "DD-PBE0": 11.9, "PBEsol": 12.3, "spread": 0.7}}}}, "structures": {"of": "P as an interstitial, or on a site beside an interstitial Ge atom, at the boundary, relaxed in r²SCAN", "cell_A": [[5.6767, 8.9756, 0.0], [-5.6767, 8.9756, 0.0], [0.0, 0.0, 30.8141]], "boundary_at_z_A": 15.41, "symbols": "Ge Ge Ge Ge Ge Ge Ge Ge Ge Ge Ge Ge Ge Ge Ge Ge Ge Ge Ge Ge Ge Ge Ge Ge Ge Ge Ge Ge Ge Ge Ge Ge Ge Ge Ge Ge Ge Ge Ge Ge Ge Ge Ge Ge Ge Ge Ge Ge Ge Ge Ge Ge Ge Ge Ge Ge Ge Ge Ge Ge Ge Ge Ge Ge Ge Ge Ge Ge Ge Ge Ge Ge Ge Ge Ge Ge Ge Ge Ge Ge Ge Ge Ge Ge Ge Ge Ge Ge Ge Ge Ge Ge Ge Ge Ge Ge Ge Ge Ge Ge Ge Ge Ge Ge Ge Ge Ge Ge Ge Ge Ge Ge Ge Ge Ge Ge Ge Ge Ge Ge Ge Ge Ge Ge Ge Ge Ge Ge Ge Ge Ge Ge Ge Ge Ge Ge P", "lowest_form_A": [[3.5, 2.24, 0.41], [1.62, 0.61, 0.94], [2.44, 4.36, 1.04], [3.94, 6.21, 1.77], [5.38, 1.81, 1.98], [3.14, 6.3, 28.84], [4.58, 1.72, 29.05], [0.39, 8.85, 29.77], [1.22, 5.1, 29.88], [5.01, 6.72, 30.41], [3.5, 11.21, 0.41], [1.62, 9.59, 0.94], [2.44, 13.34, 1.04], [3.94, 15.19, 1.77], [5.38, 10.78, 1.98], [3.14, 15.27, 28.84], [4.58, 10.7, 29.05], [0.39, 17.82, 29.77], [1.22, 14.08, 29.88], [5.01, 15.7, 30.41], [2.56, 8.09, 2.65], [1.01, 3.65, 2.86], [5.32, 5.48, 3.67], [3.97, 0.84, 3.72], [1.09, 7.27, 4.47], [2.52, 2.69, 4.55], [3.9, 4.53, 5.44], [5.38, 9.02, 5.49], [2.48, 6.35, 6.28], [1.1, 1.85, 6.38], [5.35, 3.66, 7.22], [3.91, 8.14, 7.21], [1.06, 5.48, 8.09], [2.52, 0.94, 8.16], [3.94, 2.75, 9.01], [5.34, 7.27, 8.96], [2.51, 4.56, 9.83], [1.04, 9.05, 9.94], [5.34, 1.92, 10.84], [3.9, 6.38, 10.7], [1.02, 3.7, 11.58], [2.45, 8.08, 11.68], [3.88, 1.01, 12.59], [5.37, 5.66, 12.49], [2.36, 2.78, 13.37], [1.1, 7.27, 13.59], [5.26, 0.12, 14.39], [3.74, 4.68, 14.03], [0.62, 2.29, 15.02], [2.37, 6.58, 15.66], [4.14, 8.29, 16.34], [3.42, 4.29, 16.78], [1.73, 2.56, 17.23], [0.43, 6.99, 17.34], [3.2, 0.74, 18.11], [4.74, 5.37, 18.48], [0.4, 3.42, 19.13], [1.74, 8.05, 19.14], [4.61, 1.68, 19.93], [3.16, 6.28, 20.1], [1.78, 4.41, 20.91], [0.36, -0.08, 21.02], [3.21, 2.61, 21.75], [4.59, 7.13, 21.88], [0.33, 5.31, 22.68], [1.79, 0.88, 22.75], [4.61, 3.5, 23.56], [3.16, 8.06, 23.64], [1.73, 6.25, 24.46], [0.36, 1.77, 24.54], [3.15, 4.44, 25.3], [4.62, -0.03, 25.4], [0.32, 7.11, 26.28], [1.74, 2.73, 26.34], [4.53, 5.29, 27.1], [3.21, 0.95, 27.15], [1.82, 8.12, 27.95], [0.28, 3.58, 28.17], [2.56, 17.06, 2.65], [1.01, 12.63, 2.86], [5.32, 14.45, 3.66], [3.97, 9.82, 3.71], [1.1, 16.24, 4.48], [2.52, 11.66, 4.54], [3.9, 13.5, 5.42], [5.37, 17.97, 5.52], [2.5, 15.31, 6.29], [1.09, 10.82, 6.35], [5.34, 12.64, 7.22], [3.91, 17.06, 7.27], [1.08, 14.45, 8.1], [2.48, 9.92, 8.14], [3.89, 11.74, 9.0], [5.31, 16.2, 9.09], [2.5, 13.56, 9.91], [1.06, 18.02, 9.94], [5.29, 10.84, 10.78], [3.91, 15.31, 10.92], [1.09, 12.7, 11.73], [2.48, 17.13, 11.76], [3.84, 9.87, 12.52], [5.36, 14.4, 12.73], [2.52, 11.7, 13.46], [1.12, 16.29, 13.64], [5.27, 9.14, 14.35], [4.44, 12.9, 14.49], [0.86, 11.02, 15.18], [2.18, 15.62, 15.82], [4.13, 17.19, 16.36], [3.27, 13.53, 16.51], [1.92, 11.6, 17.31], [0.36, 16.1, 17.41], [3.24, 9.73, 18.17], [4.72, 14.23, 18.32], [0.43, 12.42, 19.12], [1.74, 17.04, 19.2], [4.65, 10.61, 19.99], [3.2, 15.21, 20.01], [1.81, 13.39, 20.91], [0.32, 8.9, 20.94], [3.22, 11.57, 21.76], [4.58, 16.09, 21.83], [0.34, 14.29, 22.68], [1.76, 9.84, 22.71], [4.6, 12.48, 23.57], [3.18, 17.02, 23.62], [1.74, 15.23, 24.46], [0.36, 10.73, 24.52], [3.14, 13.42, 25.3], [4.61, 8.95, 25.41], [0.32, 16.09, 26.28], [1.74, 11.7, 26.33], [4.53, 14.26, 27.1], [3.2, 9.93, 27.16], [1.82, 17.1, 27.95], [0.28, 12.56, 28.16], [5.37, 4.04, 15.52]], "top_of_the_easiest_route_A": [[3.5, 2.24, 0.41], [1.62, 0.61, 0.94], [2.44, 4.36, 1.04], [3.94, 6.21, 1.77], [5.38, 1.81, 1.98], [3.14, 6.3, 28.84], [4.58, 1.72, 29.05], [0.39, 8.85, 29.77], [1.22, 5.1, 29.88], [5.01, 6.72, 30.41], [3.5, 11.21, 0.41], [1.62, 9.59, 0.94], [2.44, 13.34, 1.04], [3.94, 15.19, 1.77], [5.38, 10.78, 1.98], [3.14, 15.27, 28.84], [4.58, 10.7, 29.05], [0.39, 17.82, 29.77], [1.22, 14.08, 29.88], [5.01, 15.7, 30.41], [2.57, 8.08, 2.65], [1.02, 3.63, 2.87], [5.33, 5.46, 3.66], [4.0, 0.81, 3.72], [1.12, 7.23, 4.48], [2.56, 2.65, 4.52], [3.93, 4.48, 5.42], [5.41, 8.96, 5.5], [2.52, 6.29, 6.28], [1.17, 1.78, 6.33], [5.38, 3.6, 7.21], [3.95, 8.03, 7.24], [1.11, 5.4, 8.09], [2.54, 0.86, 8.14], [3.97, 2.67, 8.98], [5.35, 7.17, 9.06], [2.55, 4.47, 9.84], [1.11, 8.93, 9.93], [5.36, 1.78, 10.78], [3.91, 6.25, 10.84], [1.12, 3.69, 11.65], [2.47, 8.01, 11.76], [3.86, 0.87, 12.54], [5.67, 5.36, 12.31], [2.45, 2.67, 13.41], [1.09, 7.26, 13.67], [5.28, 0.16, 14.39], [4.18, 3.76, 14.78], [0.6, 2.31, 15.05], [2.14, 6.77, 15.86], [4.03, 8.39, 16.38], [3.03, 4.62, 16.69], [1.59, 2.75, 17.3], [0.3, 7.24, 17.45], [3.08, 0.95, 18.15], [4.64, 5.38, 18.34], [0.27, 3.55, 19.18], [1.68, 8.21, 19.2], [4.55, 1.79, 19.95], [3.13, 6.37, 20.02], [1.74, 4.52, 20.89], [0.26, 0.04, 20.99], [3.15, 2.72, 21.76], [4.53, 7.2, 21.85], [0.28, 5.4, 22.67], [1.72, 0.97, 22.73], [4.56, 3.58, 23.56], [3.12, 8.12, 23.62], [1.69, 6.31, 24.46], [0.32, 1.83, 24.54], [3.1, 4.5, 25.3], [4.58, 0.02, 25.39], [0.29, 7.16, 26.28], [1.72, 2.76, 26.34], [4.52, 5.32, 27.09], [3.18, 0.98, 27.16], [1.82, 8.13, 27.95], [0.27, 3.6, 28.16], [2.57, 17.06, 2.65], [1.02, 12.61, 2.87], [5.33, 14.43, 3.66], [3.99, 9.79, 3.72], [1.12, 16.21, 4.47], [2.54, 11.63, 4.54], [3.94, 13.46, 5.42], [5.4, 17.94, 5.52], [2.52, 15.27, 6.27], [1.14, 10.77, 6.37], [5.43, 12.56, 7.16], [3.95, 17.0, 7.26], [1.11, 14.39, 8.08], [2.55, 9.84, 8.15], [4.05, 11.62, 8.94], [5.35, 16.12, 9.07], [2.66, 13.44, 9.73], [1.09, 17.95, 9.94], [5.37, 10.8, 10.82], [3.96, 15.19, 10.89], [1.3, 12.5, 11.46], [2.49, 16.98, 11.71], [3.86, 9.84, 12.52], [5.39, 14.38, 12.74], [2.54, 11.68, 13.4], [1.12, 16.39, 13.74], [5.21, 9.18, 14.4], [4.42, 12.91, 14.48], [0.69, 11.27, 15.03], [2.24, 15.87, 15.91], [4.11, 17.46, 16.43], [3.23, 13.68, 16.47], [1.76, 11.81, 17.21], [0.28, 16.2, 17.42], [3.1, 9.91, 18.11], [4.64, 14.38, 18.32], [0.34, 12.53, 19.11], [1.66, 17.16, 19.19], [4.51, 10.74, 19.98], [3.12, 15.33, 20.0], [1.73, 13.49, 20.89], [0.26, 9.02, 20.98], [3.12, 11.68, 21.77], [4.53, 16.18, 21.82], [0.28, 14.37, 22.68], [1.7, 9.93, 22.74], [4.56, 12.55, 23.56], [3.12, 17.1, 23.61], [1.7, 15.29, 24.45], [0.31, 10.81, 24.55], [3.11, 13.47, 25.3], [4.58, 9.0, 25.39], [0.29, 16.13, 26.27], [1.72, 11.74, 26.34], [4.52, 14.29, 27.09], [3.18, 9.96, 27.16], [1.82, 17.1, 27.95], [0.26, 12.58, 28.16], [6.05, 5.06, 14.52]]}, "run_times": ["search for forms and paths on the learned potential PET-MAD (137 atoms): 3,258 s on 16 vCPUs (AMD EPYC 9755).", "r²SCAN relaxations of forms, paths and saddles in the DFT code, 61 runs (137 atoms): 20 to 344 s each on one H100.", "search for forms and paths on the learned potential PET-MAD, 21 runs (137 to 217 atoms): 2 to 7,614 s each on 8 vCPUs (AMD EPYC 9755).", "r²SCAN single point, with a search for lower electronic states, in the DFT code, 9 runs (137 to 217 atoms): 20 to 32 s each on one H100.", "HSE06 stresses of the perfect crystal, for its lattice, in the DFT code (2 atoms): 14 s on 16 vCPUs (AMD EPYC).", "HSE06 single point, with a search for lower electronic states, in the DFT code, 8 runs (136 to 217 atoms): 41 to 72 s each on one H100.", "r²SCAN electronic permittivity of the perfect crystal (2 atoms): 6 s on 16 vCPUs (AMD EPYC).", "DD-PBE0 stresses of the perfect crystal, for its lattice, in the DFT code (2 atoms): 16 s on 16 vCPUs (AMD EPYC).", "DD-PBE0 single point, with a search for lower electronic states, in the DFT code, 8 runs (136 to 217 atoms): 41 to 125 s each on one H100.", "PBEsol stresses of the perfect crystal, for its lattice, in the DFT code (2 atoms): 4 s on 16 vCPUs (AMD EPYC).", "PBEsol single point, with a search for lower electronic states, in the DFT code, 6 runs (137 to 217 atoms): 15 to 20 s each on one H100.", "r²SCAN single point, with a search for lower electronic states, in the DFT code (136 atoms): 948 s on 16 vCPUs (Intel Xeon).", "PBEsol single point, with a search for lower electronic states, in the DFT code, 2 runs (136 to 216 atoms): 448 to 1,852 s each on 16 vCPUs (Intel Xeon).", "r²SCAN band edges of the perfect crystal (2 atoms): 3 s on 16 vCPUs (AMD EPYC).", "HSE06 band edges of the perfect crystal (2 atoms): 5 s on 16 vCPUs (AMD EPYC).", "DD-PBE0 band edges of the perfect crystal (2 atoms): 6 s on 16 vCPUs (AMD EPYC).", "PBEsol band edges of the perfect crystal (2 atoms): 4 s on 16 vCPUs (AMD EPYC).", "r²SCAN relaxations of forms, paths and saddles in the DFT code, 45 runs (217 atoms): 211 to 12,817 s each on 16 vCPUs (AMD EPYC 9755, Intel Xeon 6975P-C, Intel Xeon Platinum 8375C).", "r²SCAN single point, with a search for lower electronic states, in the DFT code (216 atoms): 516 s on 32 vCPUs (Intel Xeon)."]}